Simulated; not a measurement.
{"series": "On surfaces of HfO₂ that end in a halide, a metal atom takes 4 C₂H₅ in exchange for the surface's halide", "what_changes": "the face or the site", "about": "These values are gathered from the members' own records, and the series may have further members that aren't given here. A pair of members is compared in the methods that have both. The methods disagree on it if two put it in opposite orders, each by more than any stated margin, and it's otherwise too close to tell if one is within that margin. Signs are counted likewise. A percentage is null where the mean size is within the margin. Agreement between methods doesn't show that they're right.", "quantities": [{"quantity": "the energy to take up the last ligand from its acid, in eV", "methods_and_checks": ["A model of a step in thermal atomic layer etching. Materials and reagents are varied systematically, so this pair needn't be a known or workable etch. Each value is the energy of its equation's right side less the left, so a large positive one is a very unfavourable step. What isn't in square brackets is a gas. Each gas is the one written molecule, though some would condense or form dimers, as those of Al and Ga do strongly. Plane-wave PAW DFT, with no zero-point terms. Learned potentials proposed the structures, r²SCAN+rVV10 converged them, and any other method is a single point on those. RPBE has no dispersion term, so can put a state that dispersion binds, as it does a large adsorbed molecule, far too high. This sort missed our check against the temperatures at which chlorosilanes and TiCl₄ begin to etch fluoride powders, which tests only an order. Over 17 cases, the energy of an atom's whole removal from one flat face in r²SCAN+rVV10 put 28 of 38 like pairs (74%) in the measured order, where the mark was 75% and chance gives 50%. Those cases rest on seven slabs, and no other ligand or sort of surface was tested. With two or more ligands on the atom, one search alone can miss a far lower form. "], "members": [{"member": "amorphous HfO₂ with 6.7 F per nm²", "note": "[Hf with 3 C₂H₅] + C₂H₆ → [Hf with 4 C₂H₅] + HF. It starts from a rebuilt surface, 0.21 eV below the prepared one in r²SCAN+rVV10, in which the Hf atom has 5 F and 1 O as neighbours. An O and an F beside that atom have traded sites. With 3 C₂H₅, a ligand is mainly bonded to a neighbouring Hf atom. With 4 C₂H₅, a ligand is mainly bonded to a neighbouring Hf atom. By a learned potential, the surface with 3 C₂H₅ on its Hf atom and 3 F fewer is metastable by about 0.5 eV. The whole face can rebuild to a lower form. Its own record lists a doubt.", "r²SCAN+rVV10": 3.06, "HSE06-D3(BJ)": 2.84, "rev-vdW-DF2": 2.94, "RPBE": 3.36, "ωB97M-V": 2.96}, {"member": "chlorinated monoclinic HfO₂(-111), with 9.2 Cl per nm²", "note": "[Hf with 3 C₂H₅] + C₂H₆ → [Hf with 4 C₂H₅] + HCl. It starts from a rebuilt surface, 0.76 eV below the prepared one in r²SCAN+rVV10, in which the Hf atom has already come out onto the surface, 3.2 Å from its site, and has 5 Cl and 1 O as neighbours. Some O and Cl have also changed sites. With 4 C₂H₅, a form with a ligand on a neighbouring atom may lie lower. With 4 C₂H₅, a ligand is mainly bonded to a neighbouring Hf atom. Its own record lists a doubt.", "r²SCAN+rVV10": 2.49, "HSE06-D3(BJ)": 2.48, "rev-vdW-DF2": 2.4, "RPBE": 2.72, "ωB97M-V": 2.46}, {"member": "fluorinated monoclinic HfO₂(-111), with 18.3 F per nm²", "note": "[Hf with 3 C₂H₅] + C₂H₆ → [Hf with 4 C₂H₅] + HF. It starts from a rebuilt surface, 1.19 eV below the prepared one in r²SCAN+rVV10, in which the Hf atom has already come out onto the surface, 6.3 Å from its site, and has 6 F as neighbours. An O and an F have also traded sites 8 Å from that atom, which gives 0.2 eV of that gain. With 3 C₂H₅, a form with a ligand on a neighbouring atom may lie lower. With 3 C₂H₅, 1 of the surface's own O has changed site. That state's energy includes this, on which the methods can differ much. With 3 C₂H₅, the Hf atom has moved 6.4 Å from its place in the rebuilt surface. With 4 C₂H₅, a form with a ligand on a neighbouring atom may lie lower. With 4 C₂H₅, 1 of the surface's own O has changed site. That state's energy includes this, on which the methods can differ much. With 4 C₂H₅, the Hf atom has moved 6.2 Å from its place in the rebuilt surface. The whole face can rebuild to a lower form. Its own record lists a doubt.", "r²SCAN+rVV10": 3.15, "HSE06-D3(BJ)": 2.98, "rev-vdW-DF2": 3.05, "RPBE": 3.57, "ωB97M-V": 3.04}], "agreement": {"margin": 0.03, "all methods but RPBE": {"on_each_member's_sign": {"agree": 3, "disagree": 0}, "on_each_pair's_order": {"agree": 3, "disagree": 0}}, "all methods": {"on_each_member's_sign": {"agree": 3, "disagree": 0}, "on_each_pair's_order": {"agree": 3, "disagree": 0}}, "HSE06-D3(BJ) against r²SCAN+rVV10": {"on_each_member's_sign": {"agree": 3, "disagree": 0}, "on_each_pair's_order": {"agree": 3, "disagree": 0}, "mean_difference": -0.133, "mean_absolute_difference_as_percent_of_the_mean_size": 4.6, "mean_absolute_difference_in_changes_between_members_as_percent_of_their_mean_size": 31.8}, "rev-vdW-DF2 against r²SCAN+rVV10": {"on_each_member's_sign": {"agree": 3, "disagree": 0}, "on_each_pair's_order": {"agree": 3, "disagree": 0}, "mean_difference": -0.103, "mean_absolute_difference_as_percent_of_the_mean_size": 3.6, "mean_absolute_difference_in_changes_between_members_as_percent_of_their_mean_size": 4.5}, "ωB97M-V against r²SCAN+rVV10": {"on_each_member's_sign": {"agree": 3, "disagree": 0}, "on_each_pair's_order": {"agree": 3, "disagree": 0}, "mean_difference": -0.08, "mean_absolute_difference_as_percent_of_the_mean_size": 2.8, "mean_absolute_difference_in_changes_between_members_as_percent_of_their_mean_size": 12.1}, "RPBE against r²SCAN+rVV10": {"on_each_member's_sign": {"agree": 3, "disagree": 0}, "on_each_pair's_order": {"agree": 3, "disagree": 0}, "mean_difference": 0.317, "mean_absolute_difference_as_percent_of_the_mean_size": 10.9, "mean_absolute_difference_in_changes_between_members_as_percent_of_their_mean_size": 28.8}}}, {"quantity": "the energy for the atom to leave with its ligands, in eV", "methods_and_checks": ["A model of a step in thermal atomic layer etching. Materials and reagents are varied systematically, so this pair needn't be a known or workable etch. Each value is the energy of its equation's right side less the left, so a large positive one is a very unfavourable step. What isn't in square brackets is a gas. Each gas is the one written molecule, though some would condense or form dimers, as those of Al and Ga do strongly. Plane-wave PAW DFT, with no zero-point terms. Learned potentials proposed the structures, r²SCAN+rVV10 converged them, and any other method is a single point on those. RPBE has no dispersion term, so can put a state that dispersion binds, as it does a large adsorbed molecule, far too high. This sort missed our check against the temperatures at which chlorosilanes and TiCl₄ begin to etch fluoride powders, which tests only an order. Over 17 cases, the energy of an atom's whole removal from one flat face in r²SCAN+rVV10 put 28 of 38 like pairs (74%) in the measured order, where the mark was 75% and chance gives 50%. Those cases rest on seven slabs, and no other ligand or sort of surface was tested. With two or more ligands on the atom, one search alone can miss a far lower form. "], "members": [{"member": "amorphous HfO₂ with 6.7 F per nm²", "note": "[Hf with 4 C₂H₅] → [vacancy] + Hf(C₂H₅)₄. It starts from a rebuilt surface, 0.21 eV below the prepared one in r²SCAN+rVV10, in which the Hf atom has 5 F and 1 O as neighbours. An O and an F beside that atom have traded sites. With 4 C₂H₅, a ligand is mainly bonded to a neighbouring Hf atom. Around the vacancy, 1 of the surface's own O has changed site. That state's energy includes this, on which the methods can differ much. By a learned potential, the surface with 4 C₂H₅ on its Hf atom and 4 F fewer is metastable by about 0.3 eV. The whole face can rebuild to a lower form. Its own record lists a doubt.", "r²SCAN+rVV10": 3.6, "HSE06-D3(BJ)": 3.61, "rev-vdW-DF2": 2.77, "RPBE": -0.16, "ωB97M-V": 3.9}, {"member": "chlorinated monoclinic HfO₂(-111), with 9.2 Cl per nm²", "note": "[Hf with 4 C₂H₅] → [vacancy] + Hf(C₂H₅)₄. It starts from a rebuilt surface, 0.76 eV below the prepared one in r²SCAN+rVV10, in which the Hf atom has already come out onto the surface, 3.2 Å from its site, and has 5 Cl and 1 O as neighbours. Some O and Cl have also changed sites. With 4 C₂H₅, a form with a ligand on a neighbouring atom may lie lower. With 4 C₂H₅, a ligand is mainly bonded to a neighbouring Hf atom. Around the vacancy, 1 of the surface's own O has changed site. That state's energy includes this, on which the methods can differ much. Its own record lists a doubt.", "r²SCAN+rVV10": 2.32, "HSE06-D3(BJ)": 2.51, "rev-vdW-DF2": 1.86, "ωB97M-V": 2.57}, {"member": "fluorinated monoclinic HfO₂(-111), with 18.3 F per nm²", "note": "[Hf with 4 C₂H₅] → [vacancy] + Hf(C₂H₅)₄. It starts from a rebuilt surface, 1.19 eV below the prepared one in r²SCAN+rVV10, in which the Hf atom has already come out onto the surface, 6.3 Å from its site, and has 6 F as neighbours. An O and an F have also traded sites 8 Å from that atom, which gives 0.2 eV of that gain. With 4 C₂H₅, a form with a ligand on a neighbouring atom may lie lower. With 4 C₂H₅, 1 of the surface's own O has changed site. That state's energy includes this, on which the methods can differ much. With 4 C₂H₅, the Hf atom has moved 6.2 Å from its place in the rebuilt surface. The whole face can rebuild to a lower form. Its own record lists a doubt.", "r²SCAN+rVV10": 2.44, "HSE06-D3(BJ)": 2.27, "rev-vdW-DF2": 1.62, "ωB97M-V": 2.64}]}, {"quantity": "the energy of the whole removal from this site, in eV", "methods_and_checks": ["A model of a step in thermal atomic layer etching. Materials and reagents are varied systematically, so this pair needn't be a known or workable etch. Each value is the energy of its equation's right side less the left, so a large positive one is a very unfavourable step. What isn't in square brackets is a gas. Each gas is the one written molecule, though some would condense or form dimers, as those of Al and Ga do strongly. Plane-wave PAW DFT, with no zero-point terms. Learned potentials proposed the structures, r²SCAN+rVV10 converged them, and any other method is a single point on those. RPBE has no dispersion term, so can put a state that dispersion binds, as it does a large adsorbed molecule, far too high. This sort missed our check against the temperatures at which chlorosilanes and TiCl₄ begin to etch fluoride powders, which tests only an order. Over 17 cases, the energy of an atom's whole removal from one flat face in r²SCAN+rVV10 put 28 of 38 like pairs (74%) in the measured order, where the mark was 75% and chance gives 50%. Those cases rest on seven slabs, and no other ligand or sort of surface was tested. With two or more ligands on the atom, one search alone can miss a far lower form. "], "members": [{"member": "amorphous HfO₂ with 6.7 F per nm²", "note": "[surface] + 4 C₂H₆ → [vacancy] + Hf(C₂H₅)₄ + 4 HF. It starts from a rebuilt surface, 0.21 eV below the prepared one in r²SCAN+rVV10, in which the Hf atom has 5 F and 1 O as neighbours. An O and an F beside that atom have traded sites. Around the vacancy, 1 of the surface's own O has changed site. That state's energy includes this, on which the methods can differ much. The whole face can rebuild to a lower form. Its own record lists a doubt.", "r²SCAN+rVV10": 14.68, "HSE06-D3(BJ)": 13.95, "rev-vdW-DF2": 13.53, "RPBE": 12.11, "ωB97M-V": 14.61}, {"member": "chlorinated monoclinic HfO₂(-111), with 9.2 Cl per nm²", "note": "[surface] + 4 C₂H₆ → [vacancy] + Hf(C₂H₅)₄ + 4 HCl. It starts from a rebuilt surface, 0.76 eV below the prepared one in r²SCAN+rVV10, in which the Hf atom has already come out onto the surface, 3.2 Å from its site, and has 5 Cl and 1 O as neighbours. Some O and Cl have also changed sites. Around the vacancy, 1 of the surface's own O has changed site. That state's energy includes this, on which the methods can differ much. Its own record lists a doubt.", "r²SCAN+rVV10": 11.66, "HSE06-D3(BJ)": 11.71, "rev-vdW-DF2": 10.9, "RPBE": 9.26, "ωB97M-V": 11.7}, {"member": "fluorinated monoclinic HfO₂(-111), with 18.3 F per nm²", "note": "[surface] + 4 C₂H₆ → [vacancy] + Hf(C₂H₅)₄ + 4 HF. It starts from a rebuilt surface, 1.19 eV below the prepared one in r²SCAN+rVV10, in which the Hf atom has already come out onto the surface, 6.3 Å from its site, and has 6 F as neighbours. An O and an F have also traded sites 8 Å from that atom, which gives 0.2 eV of that gain. The whole face can rebuild to a lower form. Its own record lists a doubt.", "r²SCAN+rVV10": 12.93, "HSE06-D3(BJ)": 12.27, "rev-vdW-DF2": 12.08, "RPBE": 11.17, "ωB97M-V": 12.81}], "agreement": {"margin": 0.03, "all methods but RPBE": {"on_each_member's_sign": {"agree": 3, "disagree": 0}, "on_each_pair's_order": {"agree": 3, "disagree": 0}}, "all methods": {"on_each_member's_sign": {"agree": 3, "disagree": 0}, "on_each_pair's_order": {"agree": 3, "disagree": 0}}, "HSE06-D3(BJ) against r²SCAN+rVV10": {"on_each_member's_sign": {"agree": 3, "disagree": 0}, "on_each_pair's_order": {"agree": 3, "disagree": 0}, "mean_difference": -0.447, "mean_absolute_difference_as_percent_of_the_mean_size": 3.7, "mean_absolute_difference_in_changes_between_members_as_percent_of_their_mean_size": 25.8}, "rev-vdW-DF2 against r²SCAN+rVV10": {"on_each_member's_sign": {"agree": 3, "disagree": 0}, "on_each_pair's_order": {"agree": 3, "disagree": 0}, "mean_difference": -0.92, "mean_absolute_difference_as_percent_of_the_mean_size": 7.0, "mean_absolute_difference_in_changes_between_members_as_percent_of_their_mean_size": 12.9}, "ωB97M-V against r²SCAN+rVV10": {"on_each_member's_sign": {"agree": 3, "disagree": 0}, "on_each_pair's_order": {"agree": 3, "disagree": 0}, "mean_difference": -0.05, "mean_absolute_difference_as_percent_of_the_mean_size": 0.6, "mean_absolute_difference_in_changes_between_members_as_percent_of_their_mean_size": 5.3}, "RPBE against r²SCAN+rVV10": {"on_each_member's_sign": {"agree": 3, "disagree": 0}, "on_each_pair's_order": {"agree": 3, "disagree": 0}, "mean_difference": -2.24, "mean_absolute_difference_as_percent_of_the_mean_size": 17.1, "mean_absolute_difference_in_changes_between_members_as_percent_of_their_mean_size": 26.8}}}, {"quantity": "the energy to take up the last ligand from another reagent, in eV", "methods_and_checks": ["A model of a step in thermal atomic layer etching. Materials and reagents are varied systematically, so this pair needn't be a known or workable etch. Each value is the energy of its equation's right side less the left, so a large positive one is a very unfavourable step. What isn't in square brackets is a gas. Each gas is the one written molecule, though some would condense or form dimers, as those of Al and Ga do strongly. Plane-wave PAW DFT, with no zero-point terms. Learned potentials proposed the structures, r²SCAN+rVV10 converged them, and any other method is a single point on those. RPBE has no dispersion term, so can put a state that dispersion binds, as it does a large adsorbed molecule, far too high. This sort missed our check against the temperatures at which chlorosilanes and TiCl₄ begin to etch fluoride powders, which tests only an order. Over 17 cases, the energy of an atom's whole removal from one flat face in r²SCAN+rVV10 put 28 of 38 like pairs (74%) in the measured order, where the mark was 75% and chance gives 50%. Those cases rest on seven slabs, and no other ligand or sort of surface was tested. With two or more ligands on the atom, one search alone can miss a far lower form. "], "members": [{"member": "amorphous HfO₂ with 6.7 F per nm²", "note": "[Hf with 3 C₂H₅] + Zn(C₂H₅)₂ → [Hf with 4 C₂H₅] + ZnF(C₂H₅). It starts from a rebuilt surface, 0.21 eV below the prepared one in r²SCAN+rVV10, in which the Hf atom has 5 F and 1 O as neighbours. An O and an F beside that atom have traded sites. With 3 C₂H₅, a ligand is mainly bonded to a neighbouring Hf atom. With 4 C₂H₅, a ligand is mainly bonded to a neighbouring Hf atom. By a learned potential, the surface with 3 C₂H₅ on its Hf atom and 3 F fewer is metastable by about 0.5 eV. The whole face can rebuild to a lower form. Its own record lists a doubt.", "r²SCAN+rVV10": 1.74, "HSE06-D3(BJ)": 1.62, "rev-vdW-DF2": 1.67, "RPBE": 2.07, "ωB97M-V": 1.7}, {"member": "fluorinated monoclinic HfO₂(-111), with 18.3 F per nm²", "note": "[Hf with 3 C₂H₅] + Zn(C₂H₅)₂ → [Hf with 4 C₂H₅] + ZnF(C₂H₅). It starts from a rebuilt surface, 1.19 eV below the prepared one in r²SCAN+rVV10, in which the Hf atom has already come out onto the surface, 6.3 Å from its site, and has 6 F as neighbours. An O and an F have also traded sites 8 Å from that atom, which gives 0.2 eV of that gain. With 3 C₂H₅, a form with a ligand on a neighbouring atom may lie lower. With 3 C₂H₅, 1 of the surface's own O has changed site. That state's energy includes this, on which the methods can differ much. With 3 C₂H₅, the Hf atom has moved 6.4 Å from its place in the rebuilt surface. With 4 C₂H₅, a form with a ligand on a neighbouring atom may lie lower. With 4 C₂H₅, 1 of the surface's own O has changed site. That state's energy includes this, on which the methods can differ much. With 4 C₂H₅, the Hf atom has moved 6.2 Å from its place in the rebuilt surface. The whole face can rebuild to a lower form. Its own record lists a doubt.", "r²SCAN+rVV10": 1.84, "HSE06-D3(BJ)": 1.77, "rev-vdW-DF2": 1.78, "RPBE": 2.29, "ωB97M-V": 1.78}], "agreement": {"margin": 0.03, "all methods but RPBE": {"on_each_member's_sign": {"agree": 2, "disagree": 0}, "on_each_pair's_order": {"agree": 1, "disagree": 0}}, "all methods": {"on_each_member's_sign": {"agree": 2, "disagree": 0}, "on_each_pair's_order": {"agree": 1, "disagree": 0}}, "HSE06-D3(BJ) against r²SCAN+rVV10": {"on_each_member's_sign": {"agree": 2, "disagree": 0}, "on_each_pair's_order": {"agree": 1, "disagree": 0}, "mean_difference": -0.095, "mean_absolute_difference_as_percent_of_the_mean_size": 5.3, "mean_absolute_difference_in_changes_between_members_as_percent_of_their_mean_size": 50.0}, "rev-vdW-DF2 against r²SCAN+rVV10": {"on_each_member's_sign": {"agree": 2, "disagree": 0}, "on_each_pair's_order": {"agree": 1, "disagree": 0}, "mean_difference": -0.065, "mean_absolute_difference_as_percent_of_the_mean_size": 3.6, "mean_absolute_difference_in_changes_between_members_as_percent_of_their_mean_size": 10.0}, "ωB97M-V against r²SCAN+rVV10": {"on_each_member's_sign": {"agree": 2, "disagree": 0}, "on_each_pair's_order": {"agree": 1, "disagree": 0}, "mean_difference": -0.05, "mean_absolute_difference_as_percent_of_the_mean_size": 2.8, "mean_absolute_difference_in_changes_between_members_as_percent_of_their_mean_size": 20.0}, "RPBE against r²SCAN+rVV10": {"on_each_member's_sign": {"agree": 2, "disagree": 0}, "on_each_pair's_order": {"agree": 1, "disagree": 0}, "mean_difference": 0.39, "mean_absolute_difference_as_percent_of_the_mean_size": 21.8, "mean_absolute_difference_in_changes_between_members_as_percent_of_their_mean_size": 120.0}}}, {"quantity": "the energy of the whole removal from this site by that reagent, in eV", "methods_and_checks": ["A model of a step in thermal atomic layer etching. Materials and reagents are varied systematically, so this pair needn't be a known or workable etch. Each value is the energy of its equation's right side less the left, so a large positive one is a very unfavourable step. What isn't in square brackets is a gas. Each gas is the one written molecule, though some would condense or form dimers, as those of Al and Ga do strongly. Plane-wave PAW DFT, with no zero-point terms. Learned potentials proposed the structures, r²SCAN+rVV10 converged them, and any other method is a single point on those. RPBE has no dispersion term, so can put a state that dispersion binds, as it does a large adsorbed molecule, far too high. This sort missed our check against the temperatures at which chlorosilanes and TiCl₄ begin to etch fluoride powders, which tests only an order. Over 17 cases, the energy of an atom's whole removal from one flat face in r²SCAN+rVV10 put 28 of 38 like pairs (74%) in the measured order, where the mark was 75% and chance gives 50%. Those cases rest on seven slabs, and no other ligand or sort of surface was tested. With two or more ligands on the atom, one search alone can miss a far lower form. "], "members": [{"member": "amorphous HfO₂ with 6.7 F per nm²", "note": "[surface] + 4 Zn(C₂H₅)₂ → [vacancy] + Hf(C₂H₅)₄ + 4 ZnF(C₂H₅). It starts from a rebuilt surface, 0.21 eV below the prepared one in r²SCAN+rVV10, in which the Hf atom has 5 F and 1 O as neighbours. An O and an F beside that atom have traded sites. Around the vacancy, 1 of the surface's own O has changed site. That state's energy includes this, on which the methods can differ much. The whole face can rebuild to a lower form. Its own record lists a doubt.", "r²SCAN+rVV10": 9.4, "HSE06-D3(BJ)": 9.08, "rev-vdW-DF2": 8.46, "RPBE": 6.98, "ωB97M-V": 9.56}, {"member": "fluorinated monoclinic HfO₂(-111), with 18.3 F per nm²", "note": "[surface] + 4 Zn(C₂H₅)₂ → [vacancy] + Hf(C₂H₅)₄ + 4 ZnF(C₂H₅). It starts from a rebuilt surface, 1.19 eV below the prepared one in r²SCAN+rVV10, in which the Hf atom has already come out onto the surface, 6.3 Å from its site, and has 6 F as neighbours. An O and an F have also traded sites 8 Å from that atom, which gives 0.2 eV of that gain. The whole face can rebuild to a lower form. Its own record lists a doubt.", "r²SCAN+rVV10": 7.65, "HSE06-D3(BJ)": 7.4, "rev-vdW-DF2": 7.01, "RPBE": 6.04, "ωB97M-V": 7.76}], "agreement": {"margin": 0.03, "all methods but RPBE": {"on_each_member's_sign": {"agree": 2, "disagree": 0}, "on_each_pair's_order": {"agree": 1, "disagree": 0}}, "all methods": {"on_each_member's_sign": {"agree": 2, "disagree": 0}, "on_each_pair's_order": {"agree": 1, "disagree": 0}}, "HSE06-D3(BJ) against r²SCAN+rVV10": {"on_each_member's_sign": {"agree": 2, "disagree": 0}, "on_each_pair's_order": {"agree": 1, "disagree": 0}, "mean_difference": -0.285, "mean_absolute_difference_as_percent_of_the_mean_size": 3.3, "mean_absolute_difference_in_changes_between_members_as_percent_of_their_mean_size": 4.0}, "rev-vdW-DF2 against r²SCAN+rVV10": {"on_each_member's_sign": {"agree": 2, "disagree": 0}, "on_each_pair's_order": {"agree": 1, "disagree": 0}, "mean_difference": -0.79, "mean_absolute_difference_as_percent_of_the_mean_size": 9.3, "mean_absolute_difference_in_changes_between_members_as_percent_of_their_mean_size": 17.1}, "ωB97M-V against r²SCAN+rVV10": {"on_each_member's_sign": {"agree": 2, "disagree": 0}, "on_each_pair's_order": {"agree": 1, "disagree": 0}, "mean_difference": 0.135, "mean_absolute_difference_as_percent_of_the_mean_size": 1.6, "mean_absolute_difference_in_changes_between_members_as_percent_of_their_mean_size": 2.9}, "RPBE against r²SCAN+rVV10": {"on_each_member's_sign": {"agree": 2, "disagree": 0}, "on_each_pair's_order": {"agree": 1, "disagree": 0}, "mean_difference": -2.02, "mean_absolute_difference_as_percent_of_the_mean_size": 23.6, "mean_absolute_difference_in_changes_between_members_as_percent_of_their_mean_size": 46.3}}}]}